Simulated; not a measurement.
{"material": "amorphous SiO₂/largely crystalline HfO₂ with an oxide layer of 75% Y and 25% Sc", "family": "dipole layers between amorphous silica and largely crystalline hafnia", "design": {"dopant": "Y", "codopant": "Sc", "share": 25}, "added_cations_1e14_per_cm2": {"Sc": 1.81, "Y": 5.44}, "method": "Learned potentials made this structure. NEP89 quenched the two films, and PET-MAD relaxed them, and then, with every mass set to 25 u, melted the middle of the stack at 5000 K, held it at 3200 K for 4.5 ps, cooled it to 1400 K in 9 ps and then to 100 K, and relaxed it. r²SCAN at 500 eV (PAW, Γ point, dipole correction) then relaxed it for up to 12 steps, towards 0.12 eV/Å. Atoms tagged 0 stayed where the potentials put them, and those tagged 2 moved as one body. The undoped stacks' and crystalline oxides' values were calculated beforehand in the DFT code, with the same PAW files. A threshold shift is the vacuum step of a blank, which is the same stack with a layer of HfO₂, less this stack's.", "check_against_measurements": "This method missed its check: for six elements, differences between mean shifts were 0.32 V off, where 0.25 was allowed and predicting no change gives 0.44. That supports a large change's direction, and not its size. The other quantities are unchecked. Measured with Sc alone, in other stacks: −0.05 V for a whole film of its oxide, with fixed charge taken out (Adachi et al., ECS Transactions 11(4), 157, 2007). Measured with Y alone, in other stacks: −0.14 V for 0.1 nm of its oxide, and −0.22 V for 0.7 nm (Zheng et al., IEEE Transactions on Electron Devices, 2022).", "limits": "There is no silicon channel, gate metal or fixed charge, and the layer was put at the interface by hand. The potentials have no explicit long-range electrostatics. PET-MAD's energies favour large dipoles more than r²SCAN's do, so it probably exaggerates differences between layers. The slab's free faces can set its gap. The melt's height is fixed by an assumed volume for each oxide, which the added thickness mostly repeats.", "note": "This is one small glass. Its step scatters from glass to glass by 0.6 to 1.2 V, depending on the layer, so only the mean of many is a prediction. A state's shares are as the DFT code divides it among the atoms, and another division would give other shares.", "zero_of_the_shifts": "The blank only adds HfO₂ to HfO₂, which should shift nothing, yet its vacuum step lies 0.26 ± 0.05 V from that of the stack with no layer, for an unknown cause. So the zero of these shifts is unsure by about that much, and those from the blank were mostly more negative than the measured ones.", "threshold_shift_of_all_cells_V": {"mean": -0.371, "standard_error": 0.071, "cells": 128, "mean_from_the_stack_with_no_layer": -0.106}, "r2SCAN": {"vacuum_step_hafnia_less_silica_eV": -0.74, "slab_gap_eV": 4.316, "highest_filled_state_shares": {"O": 0.95, "Si": 0.0, "Hf": 0.05, "Y": 0.0, "Sc": 0.0}, "lowest_empty_state_shares": {"O": 0.56, "Si": 0.05, "Hf": 0.11, "Y": 0.21, "Sc": 0.06}, "threshold_shift_V": -0.721, "largest_force_left_eV_per_angstrom": 0.078, "dopants": {"Sc": {"effective_coordination_number": 5.13, "oxygen_bond_angstrom": 2.114, "share_of_its_oxygens_on_Si": 0.31, "share_of_its_oxygens_on_Hf": 0.62}, "Y": {"effective_coordination_number": 4.8, "oxygen_bond_angstrom": 2.22, "share_of_its_oxygens_on_Si": 0.38, "share_of_its_oxygens_on_Hf": 0.73}}, "Si_O_Si_bridges": 41, "oxygens_on_one_Si": 14, "O_O_bonds": 0}, "structure_from_the_learned_potentials": {"cell_angstrom": [10.5, 10.5, 29.0], "elements": "O Si O O O O O O O O O O O Si Si Si O O Si Si O O O O Si Si O Si Si O Si O Si O O O O Si O Si Si O O O Si O O O O O Si O O O O O O O Si O Si O Si O O Si Si Si Si O O O Hf O O Hf Hf O O O O O O O O O O O O Hf O O O Hf O Hf O O O O O O Hf O Hf O O Hf Hf Hf O O Hf O O O Hf Hf O O O O Hf O Hf Hf O Hf O Hf O Hf O O Hf Hf O O O Hf O O O Hf Y O Y O O O Y O O Sc O Sc O Y O O O Y O Y", "tags": "01100111000100001100110111110001100100111000001010010110000111100011001111121122222111212221111211212221112211212222112211212122112221122211121211111111111111111111", "positions_angstrom": [[9.02, 7.674, 6.084], [8.867, 8.469, 12.167], [4.748, 7.994, 12.74], [6.569, 7.898, 8.694], [5.704, 0.952, 7.736], [3.249, 7.484, 10.802], [8.666, 6.974, 12.715], [2.532, 1.465, 10.064], [7.184, 9.766, 6.146], [5.627, 4.313, 5.518], [6.888, 3.154, 7.403], [1.932, 4.429, 11.237], [9.786, 10.264, 6.044], [10.114, 6.482, 6.422], [3.222, 9.884, 6.364], [6.782, 3.162, 5.774], [10.339, 9.058, 12.317], [5.326, 0.061, 13.877], [4.653, 4.762, 6.784], [9.652, 3.538, 6.059], [5.606, 6.331, 10.467], [0.827, 6.792, 10.631], [3.261, 10.345, 7.916], [5.902, 2.452, 9.776], [4.495, 6.813, 11.582], [1.96, 7.709, 9.827], [1.799, 9.359, 9.768], [1.767, 6.213, 15.615], [9.175, 4.836, 8.681], [6.327, 1.685, 5.284], [5.993, 0.391, 6.212], [6.954, 10.41, 9.736], [3.464, 1.279, 11.393], [0.166, 2.249, 5.917], [3.303, 5.57, 6.359], [10.442, 5.015, 12.692], [5.41, 5.811, 7.75], [2.508, 6.942, 6.776], [4.792, 0.459, 11.004], [6.269, 1.071, 10.62], [7.617, 9.006, 9.329], [2.224, 7.022, 8.369], [3.272, 8.268, 6.284], [9.987, 6.098, 8.014], [8.67, 9.215, 6.575], [1.891, 0.118, 5.743], [8.301, 8.443, 10.661], [4.352, 3.371, 7.62], [7.154, 1.515, 11.851], [10.084, 5.055, 5.612], [0.534, 0.724, 6.446], [9.963, 4.563, 10.085], [1.067, 7.062, 6.065], [3.966, 2.784, 11.853], [9.363, 1.686, 14.702], [8.748, 9.251, 8.196], [8.274, 3.358, 5.203], [9.363, 3.619, 7.642], [5.638, 2.512, 8.209], [2.641, 3.526, 13.78], [7.693, 8.793, 14.773], [6.154, 8.235, 14.888], [0.485, 5.244, 11.173], [4.597, 10.316, 5.644], [0.81, 0.624, 8.076], [6.348, 6.304, 8.95], [3.096, 4.121, 12.324], [4.916, 8.99, 14.084], [2.168, 0.381, 8.966], [7.698, 5.417, 8.945], [3.514, 9.043, 14.955], [4.068, 5.444, 12.412], [9.546, 6.09, 14.236], [2.347, 0.947, 18.402], [7.245, 8.721, 20.13], [1.989, 0.735, 23.365], [1.892, 9.924, 19.584], [9.054, 0.974, 17.916], [3.738, 7.134, 23.796], [3.738, 9.941, 23.737], [7.236, 9.943, 23.745], [7.24, 1.884, 23.795], [3.738, 4.692, 23.742], [7.082, 3.541, 20.122], [3.726, 6.046, 19.038], [8.748, 8.839, 18.078], [8.978, 4.738, 21.789], [0.578, 9.62, 17.502], [8.987, 7.459, 21.981], [8.987, 0.737, 23.367], [5.487, 9.986, 21.783], [0.914, 10.136, 14.984], [0.657, 4.986, 15.459], [5.568, 10.008, 19.646], [0.234, 8.698, 20.013], [1.988, 5.986, 23.369], [8.857, 7.815, 15.284], [3.41, 6.025, 15.812], [8.977, 9.987, 21.783], [7.894, 9.363, 13.22], [7.236, 4.694, 23.75], [5.487, 4.738, 21.788], [5.489, 0.736, 23.368], [5.889, 6.404, 17.169], [5.527, 4.795, 19.629], [3.717, 9.234, 20.219], [3.738, 1.882, 23.795], [0.239, 3.322, 22.269], [0.253, 2.316, 18.515], [1.991, 4.868, 19.676], [1.986, 4.734, 21.786], [0.225, 0.791, 19.887], [3.74, 8.572, 22.266], [1.989, 2.207, 21.977], [5.488, 7.459, 21.983], [1.986, 9.982, 21.782], [3.991, 7.248, 17.47], [10.46, 7.587, 18.21], [0.236, 9.941, 23.734], [0.239, 7.134, 23.795], [7.324, 0.706, 19.906], [0.353, 3.591, 20.185], [0.239, 8.571, 22.265], [3.304, 1.498, 15.874], [7.238, 3.327, 22.272], [8.989, 10.166, 19.64], [7.24, 7.135, 23.797], [3.739, 3.323, 22.268], [8.923, 6.323, 18.004], [9.749, 0.215, 16.146], [0.24, 1.882, 23.794], [8.987, 5.988, 23.372], [5.49, 2.209, 21.983], [7.052, 6.075, 19.776], [7.224, 7.471, 18.389], [5.489, 5.987, 23.373], [8.988, 2.211, 21.981], [0.237, 4.692, 23.74], [5.512, 8.616, 18.169], [2.3, 10.303, 16.471], [1.844, 3.689, 18.087], [1.988, 7.456, 21.979], [3.793, 3.611, 20.07], [7.238, 8.576, 22.269], [7.333, 1.279, 13.907], [5.648, 3.805, 17.762], [6.11, 4.824, 15.641], [0.448, 6.123, 19.56], [7.81, 10.2, 15.599], [1.489, 6.895, 17.081], [7.235, 2.231, 18.4], [5.766, 2.784, 14.705], [1.215, 7.141, 14.384], [9.057, 4.954, 19.611], [0.672, 1.721, 16.557], [4.12, 1.817, 14.133], [5.24, 1.056, 18.442], [1.682, 9.063, 13.285], [8.075, 4.993, 14.917], [9.125, 3.496, 18.263], [2.755, 0.63, 12.689], [0.679, 2.952, 14.766], [2.952, 8.951, 17.818], [3.756, 2.517, 17.866]]}, "structure_after_r2SCAN": {"cell_angstrom": [10.5, 10.5, 29.0], "elements": "O Si O O O O O O O O O O O Si Si Si O O Si Si O O O O Si Si O Si Si O Si O Si O O O O Si O Si Si O O O Si O O O O O Si O O O O O O O Si O Si O Si O O Si Si Si Si O O O Hf O O Hf Hf O O O O O O O O O O O O Hf O O O Hf O Hf O O O O O O Hf O Hf O O Hf Hf Hf O O Hf O O O Hf Hf O O O O Hf O Hf Hf O Hf O Hf O Hf O O Hf Hf O O O Hf O O O Hf Y O Y O O O Y O O Sc O Sc O Y O O O Y O Y", "tags": "01100111000100001100110111110001100100111000001010010110000111100011001111121122222111212221111211212221112211212222112211212122112221122211121211111111111111111111", "positions_angstrom": [[9.02, 7.674, 6.084], [9.08, 8.518, 12.023], [4.89, 8.06, 12.62], [6.569, 7.898, 8.694], [5.704, 0.952, 7.736], [3.26, 7.54, 10.804], [9.059, 7.01, 12.569], [2.553, 1.507, 10.008], [7.184, 9.766, 6.146], [5.627, 4.313, 5.518], [6.888, 3.154, 7.403], [2.015, 4.471, 11.11], [9.786, 10.264, 6.044], [10.114, 6.482, 6.422], [3.222, 9.884, 6.364], [6.782, 3.162, 5.774], [10.506, 9.221, 12.068], [5.499, 0.121, 13.708], [4.653, 4.762, 6.784], [9.652, 3.538, 6.059], [5.612, 6.325, 10.437], [0.848, 6.787, 10.622], [3.261, 10.345, 7.916], [5.956, 2.478, 9.756], [4.533, 6.864, 11.536], [1.966, 7.715, 9.821], [1.822, 9.371, 9.769], [2.072, 6.308, 15.336], [9.175, 4.836, 8.681], [6.327, 1.685, 5.284], [5.993, 0.391, 6.212], [6.986, 10.399, 9.709], [3.536, 1.357, 11.295], [0.166, 2.249, 5.917], [3.303, 5.57, 6.359], [10.574, 4.877, 12.674], [5.41, 5.811, 7.75], [2.508, 6.942, 6.776], [4.84, 0.502, 10.919], [6.334, 1.087, 10.57], [7.626, 8.991, 9.316], [2.224, 7.022, 8.369], [3.272, 8.268, 6.284], [9.987, 6.098, 8.014], [8.67, 9.215, 6.575], [1.891, 0.118, 5.743], [8.353, 8.391, 10.596], [4.352, 3.371, 7.62], [7.258, 1.553, 11.752], [10.084, 5.055, 5.612], [0.534, 0.724, 6.446], [9.975, 4.562, 10.08], [1.067, 7.062, 6.065], [4.057, 2.869, 11.694], [9.526, 1.734, 14.493], [8.748, 9.251, 8.196], [8.274, 3.358, 5.203], [9.363, 3.619, 7.642], [5.638, 2.512, 8.209], [2.748, 3.565, 13.647], [7.873, 8.87, 14.616], [6.34, 8.301, 14.726], [0.534, 5.226, 11.141], [4.597, 10.316, 5.644], [0.81, 0.624, 8.076], [6.348, 6.304, 8.95], [3.175, 4.178, 12.203], [5.096, 9.064, 13.945], [2.168, 0.381, 8.966], [7.698, 5.417, 8.945], [3.724, 9.08, 14.841], [4.113, 5.507, 12.364], [9.744, 6.138, 14.182], [2.599, 1.135, 18.148], [7.564, 8.869, 19.791], [2.31, 0.897, 23.043], [2.195, 10.081, 19.302], [9.36, 1.136, 17.639], [4.059, 7.296, 23.475], [4.059, 10.103, 23.416], [7.558, 10.104, 23.423], [7.561, 2.046, 23.474], [4.06, 4.853, 23.421], [7.401, 3.718, 19.793], [4.007, 6.225, 18.732], [9.064, 9.005, 17.742], [9.3, 4.9, 21.467], [0.864, 9.788, 17.317], [9.308, 7.621, 21.66], [9.309, 0.899, 23.046], [5.808, 10.148, 21.462], [1.105, 10.103, 14.782], [0.882, 5.14, 15.323], [5.881, 10.148, 19.331], [0.54, 8.836, 19.726], [2.31, 6.148, 23.048], [9.02, 7.868, 15.13], [3.704, 6.064, 15.538], [9.298, 10.148, 21.462], [8.084, 9.374, 13.062], [7.557, 4.855, 23.429], [5.808, 4.899, 21.466], [5.811, 0.898, 23.047], [6.149, 6.51, 16.93], [5.841, 4.974, 19.308], [4.045, 9.384, 19.918], [4.059, 2.044, 23.473], [0.56, 3.484, 21.948], [0.59, 2.443, 18.211], [2.318, 5.006, 19.36], [2.307, 4.895, 21.465], [0.515, 0.949, 19.613], [4.061, 8.733, 21.945], [2.31, 2.369, 21.656], [5.81, 7.62, 21.662], [2.307, 10.144, 21.46], [4.265, 7.432, 17.167], [10.788, 7.744, 17.922], [0.557, 10.103, 23.413], [0.56, 7.296, 23.473], [7.637, 0.859, 19.604], [0.67, 3.739, 19.86], [0.56, 8.732, 21.944], [3.644, 1.528, 15.689], [7.56, 3.489, 21.95], [9.299, 10.32, 19.336], [7.561, 7.297, 23.476], [4.06, 3.484, 21.947], [9.25, 6.484, 17.706], [9.987, 0.279, 15.923], [0.561, 2.044, 23.472], [9.308, 6.15, 23.051], [5.812, 2.371, 21.662], [7.364, 6.243, 19.459], [7.535, 7.62, 18.064], [5.81, 6.149, 23.052], [9.31, 2.372, 21.66], [0.558, 4.854, 23.419], [5.809, 8.767, 17.836], [2.533, 10.422, 16.221], [2.159, 3.833, 17.768], [2.309, 7.618, 21.658], [4.114, 3.773, 19.75], [7.559, 8.738, 21.948], [7.494, 1.375, 13.794], [5.94, 3.935, 17.465], [6.247, 4.941, 15.399], [0.792, 6.271, 19.218], [8.0, 10.276, 15.423], [1.829, 7.134, 16.729], [7.543, 2.384, 18.103], [5.948, 2.886, 14.507], [1.527, 7.155, 14.047], [9.383, 5.088, 19.282], [0.964, 1.791, 16.218], [4.315, 1.902, 13.95], [5.553, 1.199, 18.158], [1.848, 9.121, 13.045], [8.278, 5.014, 14.756], [9.462, 3.645, 17.93], [2.864, 0.725, 12.608], [0.722, 3.129, 14.488], [3.224, 9.124, 17.602], [4.061, 2.642, 17.599]]}, "run_times": ["melt and quench of 2 cells with the learned potential PET-MAD, 64 runs (164 atoms): 2,374 to 6,176 s each on 4 vCPUs (AMD EPYC, Intel Xeon).", "r²SCAN relaxation, 128 runs (164 atoms): 116 to 1,543 s each on 16 vCPUs (AMD EPYC, Intel Xeon).", "HSE06 single point, 4 runs (164 atoms): 417 to 856 s each on 16 vCPUs (AMD EPYC, Intel Xeon)."]}